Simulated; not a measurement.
{"guest": "Mg", "face": "δ-Ni₂Si(100)", "about": "Mg in place of Ni, from the face inwards. That bears on whether it gathers at the face of a growing film of Ni2Si, or is buried in it. The face was cut from the crystal with a = 5.02, b = 3.71, c = 7.04 Å, with Ni outermost.", "method": "Plane-wave PAW DFT in VASP 6.6.1, with its usual datasets at 450 eV. rev-vdW-DF2 made the structures, from the proposals of the learned potential PET-MAD. RPBE, BEEF-vdW and r²SCAN+rVV10 are single points on those, with all lengths scaled to each one's own lattice. The face is an ideal one, in a small cell with no other defect, and energies are electronic unless they say otherwise. The slab is Ni40Si20, 11.9 Å thick with its lowest 24 atoms held, in a cell of 0.52 nm² by 25.6 Å. Its k-mesh is 3×3 for structures and 4×5 shifted for energies, which are extrapolated from a Gaussian smearing of 0.2 eV, and have a dipole correction. The slab's runs have no spin, and each state was tested for a magnet from one start in rev-vdW-DF2. As the clean slab relaxed, an atom moved by 0.44 Å from the ideal cut. Against rev-vdW-DF2's, lengths are +1.2% in RPBE, +0.7% in BEEF-vdW, -0.9% in r²SCAN+rVV10. The guest is counted from solid Mg, and the atom that it replaces from ferromagnetic solid Ni, which needn't be in equilibrium with this compound.", "search": "One Ni atom was replaced in each of 4 of its planes, which belong to 2 unlike sublattices. Energies are compared within each. At each site, PET-MAD relaxed 32 starts up to 1.5 Å off the site, and DFT the lowest one or two that stayed within 2.4 Å of it and left the other atoms on theirs. Any structure in which whole planes of the film had slid was set aside, even if lower, since these values are for the unfaulted film. The guest may be lower between the atoms, on top of the face, or where a neighbour has filled the site, none of which is sought here, and nor is any barrier.", "known_errors": ["Our check against measurements, mostly quoted ones, had only lone atoms in pure metals, with no halogen and only two on a lattice site. It added the interstitials' zero-point energies. For the deepest H's energy against the enthalpy of solution in the bulk, in 14 cases (H), rev-vdW-DF2 was off by a mean 0.11 eV (24% of their mean size), and by 21% in the changes between them, which met our mark. The first figure is 42% in RPBE, 52% in BEEF-vdW and 23% in r²SCAN+rVV10. For the face's state against the deepest, beside the enthalpy of segregation, in 15 cases (C, S, Si and H), rev-vdW-DF2 was off by a mean 0.29 eV (23% of their mean size), and by 56% in the changes between them, which missed our mark. The first figure is 25% in RPBE, 25% in BEEF-vdW and 30% in r²SCAN+rVV10. Those on a lattice site were off by 0.70 eV (50%) and 0.75 eV (79%), against measurements that we had marked beforehand as weak.", "In random samples, the differences between a case's states and tops moved by a mean 0.01 eV (1% of their mean size) and at most 0.10 eV, in 174 cases, with two more k-points each way in rev-vdW-DF2. Lone atoms' formation energies then moved by a mean 0.01 eV (1% of their mean size) and at most 0.14 eV, in 171 cases. The Bader charges' grid wasn't tested.", "Our DFT code, a second code with its own datasets, differed on the energies between states and tops by a mean 0.02 eV (1% of their mean size) and at most 0.14 eV, in 122 cases, and in r²SCAN+rVV10 by a mean 0.02 eV (1% of their mean size) and at most 0.15 eV, in 122 cases. It didn't repeat the formation energies.", "On lattice sites, a larger slab moved those differences in rev-vdW-DF2 by a mean 0.11 eV (13% of their mean size) and at most 0.53 eV, in 18 cases, and the formation energies by a mean 0.09 eV (5% of their mean size) and at most 0.59 eV, in 20 cases.", "Between the atoms, a larger slab moved those differences in rev-vdW-DF2 by a mean 0.08 eV (4% of their mean size) and at most 0.37 eV, in 9 cases, and the formation energies by a mean 0.05 eV (4% of their mean size) and at most 0.20 eV, in 9 cases.", "With three times the starts, on the same potential, 1 of 119 states and 1 of 15 tops were new or over 0.05 eV lower."], "sites": [{"site_under_the_outermost_atoms_Å": 0.0, "sublattice": "A", "the_guest_lies": "in the site", "formation_energy_eV": {"rev-vdW-DF2": -0.5, "RPBE": -0.24, "BEEF-vdW": -0.33, "r²SCAN+rVV10": -0.53, "range": "0.29 eV, 73% of their mean size", "signs": "agree"}, "energy_over_that_at_4.4_Å_eV": {"rev-vdW-DF2": -1.45, "RPBE": -1.19, "BEEF-vdW": -1.32, "r²SCAN+rVV10": -1.63, "range": "0.44 eV, 31% of their mean size", "signs": "agree"}, "in_rev-vdW-DF2": {"move_off_the_site_Å": 0.57, "height_over_the_clean_face's_outermost_atoms_Å": 0.56, "nearest_neighbours_Å": {"Si": [2.65, 2.66, 2.66], "Ni": [2.73, 2.74, 2.74, 2.95]}, "bader_charge_e": 1.34, "largest_move_of_a_film_atom_Å": 0.27, "it_and_its_neighbours_Å": "Mg 0.00 0.00 0.56; Si -2.08 -1.09 -0.66; Si 0.21 2.25 -0.85; Si 1.98 -1.09 -0.85; Ni 2.18 1.15 -0.63; Ni -0.08 -2.07 -1.23; Ni -1.76 1.10 -1.23; Ni 0.53 0.28 -2.33"}}, {"site_under_the_outermost_atoms_Å": 0.7, "sublattice": "B", "the_guest_lies": "beside or over the vacancy, rather than in it", "formation_energy_eV": {"rev-vdW-DF2": 0.1, "RPBE": 0.33, "BEEF-vdW": 0.23, "r²SCAN+rVV10": 0.18, "range": "0.23 eV, 110% of their mean size", "signs": "agree"}, "energy_over_that_at_3.8_Å_eV": {"rev-vdW-DF2": -1.38, "RPBE": -1.15, "BEEF-vdW": -1.26, "r²SCAN+rVV10": -1.47, "range": "0.32 eV, 24% of their mean size", "signs": "agree"}, "in_rev-vdW-DF2": {"move_off_the_site_Å": 1.28, "height_over_the_clean_face's_outermost_atoms_Å": 0.6, "nearest_neighbours_Å": {"Ni": [2.59, 3.07, 3.07], "Si": [2.6, 2.68, 2.69]}, "bader_charge_e": 1.29, "largest_move_of_a_film_atom_Å": 0.18, "it_and_its_neighbours_Å": "Mg 0.00 0.00 0.60; Ni -2.23 -1.17 0.00; Si 2.04 1.08 -0.60; Si -0.36 -2.28 -0.77; Si -2.10 1.00 -0.76; Ni 1.59 -1.10 -1.78; Ni -0.02 1.94 -1.78"}}, {"site_under_the_outermost_atoms_Å": 3.8, "sublattice": "B", "the_guest_lies": "in the site", "formation_energy_eV": {"rev-vdW-DF2": 1.47, "RPBE": 1.48, "BEEF-vdW": 1.49, "r²SCAN+rVV10": 1.65, "range": "0.18 eV, 12% of their mean size", "signs": "agree"}, "in_rev-vdW-DF2": {"move_off_the_site_Å": 0.2, "height_over_the_clean_face's_outermost_atoms_Å": -3.57, "nearest_neighbours_Å": {"Si": [2.48, 2.5, 2.5, 2.63], "Ni": [2.55, 2.55, 2.65, 2.65, 2.69, 2.69, 2.76, 2.77]}, "bader_charge_e": 1.51, "largest_move_of_a_film_atom_Å": 0.35, "it_and_its_neighbours_Å": "Mg 0.00 0.00 -3.57; Si -2.19 -1.16 -3.64; Si 0.23 2.42 -2.98; Si 2.12 -1.18 -2.99; Ni -1.78 1.34 -2.33; Ni 0.10 -2.23 -2.33; Si -0.31 -0.16 -6.17; Ni 1.75 0.92 -1.81; Ni 2.24 1.18 -4.35; Ni -0.08 2.01 -5.35; Ni 1.62 -1.20 -5.35; Ni -2.31 0.85 -4.82; Ni -0.60 -2.39 -4.82"}}, {"site_under_the_outermost_atoms_Å": 4.4, "sublattice": "A", "the_guest_lies": "in the site", "formation_energy_eV": {"rev-vdW-DF2": 0.95, "RPBE": 0.95, "BEEF-vdW": 0.99, "r²SCAN+rVV10": 1.1, "range": "0.15 eV, 15% of their mean size", "signs": "agree"}, "in_rev-vdW-DF2": {"move_off_the_site_Å": 0.2, "height_over_the_clean_face's_outermost_atoms_Å": -4.27, "nearest_neighbours_Å": {"Ni": [2.51, 2.55, 2.55, 2.62, 2.62, 2.64, 2.64, 2.8], "Si": [2.57, 2.57, 2.66, 2.66, 2.68]}, "bader_charge_e": 1.52, "largest_move_of_a_film_atom_Å": 0.28, "it_and_its_neighbours_Å": "Mg 0.00 0.00 -4.27; Ni -2.15 -1.14 -3.67; Ni 1.81 -1.12 -2.86; Ni 0.09 2.13 -2.86; Si 1.59 -1.37 -5.75; Si -0.24 2.09 -5.75; Ni -0.46 -2.37 -5.31; Ni -2.21 0.95 -5.31; Ni -0.50 -0.26 -1.70; Ni -0.46 -0.25 -6.86; Si -0.24 -2.27 -2.90; Si -2.01 1.08 -2.90; Si 2.21 1.17 -3.30; Ni 1.73 0.91 -6.28"}}], "doubts": ["Some of these results are doubtful; see the notes after them."], "notes_on_the_results": {"doubts": ["The clean slab may be a magnet, as its test with spin gave no usable energy.", "The state at 0.0 Å may be a magnet, as its test with spin gave no usable energy."]}, "run_times": ["rev-vdW-DF2 single points on a crystal at several volumes in VASP, 3 runs (1 to 12 atoms): 356 to 1,033 s each on 16 vCPUs (AMD EPYC).", "RPBE single points on a crystal at several volumes in VASP, 3 runs (1 to 12 atoms): 32 to 621 s each on 16 vCPUs (AMD EPYC).", "BEEF-vdW single points on a crystal at several volumes in VASP, 3 runs (1 to 12 atoms): 380 to 1,097 s each on 16 vCPUs (AMD EPYC).", "r²SCAN+rVV10 single points on a crystal at several volumes in VASP, 3 runs (1 to 12 atoms): 106 to 1,146 s each on 16 vCPUs (AMD EPYC).", "a search with the learned potential PET-MAD, 5 runs (60 atoms): 36 to 95 s each on 16 vCPUs (AMD EPYC, Intel Xeon).", "rev-vdW-DF2 relaxation of a slab in VASP, with the learned potential PET-MAD choosing the steps, 6 runs (60 atoms): 646 to 1,276 s each on 16 vCPUs (AMD EPYC, Intel Xeon).", "rev-vdW-DF2 single point on a slab in VASP, with Bader's charges by critic2, 5 runs (60 atoms): 460 to 690 s each on 16 vCPUs (AMD EPYC).", "RPBE, BEEF-vdW and r²SCAN+rVV10 single points on a slab in VASP, 5 runs (60 atoms): 1,768 to 3,356 s each on 16 vCPUs (AMD EPYC, Intel Xeon).", "rev-vdW-DF2 test for spin in VASP, 5 runs (60 atoms): 4,141 to 6,413 s each on 16 vCPUs (AMD EPYC)."]}